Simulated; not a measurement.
{"material": "K₀.₅Na₀.₅NbO₃/Sr₀.₅Ca₀.₅HfO₃ on Y₀.₅Bi₀.₅Sc₀.₅Lu₀.₅O₃(001)", "family": "junctions of perovskite oxides", "design": {"substrate": "Y0.5Bi0.5Sc0.5Lu0.5O3", "face": "001", "first": "K0.5Na0.5NbO3", "second": "Sr0.5Ca0.5HfO3"}, "junction": "K₀.₅Na₀.₅NbO₃/Sr₀.₅Ca₀.₅HfO₃ on Y₀.₅Bi₀.₅Sc₀.₅Lu₀.₅O₃(001)", "structure": "perovskite", "substrate": "Y₀.₅Bi₀.₅Sc₀.₅Lu₀.₅O₃", "face": "(001)", "method": {"program": "dft", "version": "0.2.0 for most permittivities and relaxations of superlattices", "settings": "PAW at 520 eV. Each layer is relaxed in r²SCAN as a strained bulk crystal. Its band edges are those of a dielectric-dependent hybrid, which is PBE0 with its share of exact exchange set once to the inverse of the layer's electronic permittivity in r²SCAN. r²SCAN adds the shifts from a finer k-mesh and from spin–orbit coupling. The potentials at the atoms of an r²SCAN superlattice line up the two layers, whose middles are held while the interfaces relax, and the barriers are the mean of its two interfaces'."}, "check_against_measurements": {"summary": "The barrier for holes was compared with five measured junctions (Schafranek et al., 2011; Treske et al., 2015; Baniecki et al., 2017; Kim et al., 2019; Hoffmann et al., 2026), which are too few for a verdict. Two of the five are photoemission values that their authors think 0.3 and 0.4 eV too small, and two more junctions were left out since laboratories disagree. Its mean error was 0.58 eV in a value, more than the measured values' mean size of 0.34 eV, and 0.43 eV in a change between two junctions, which beats predicting no change (0.73 eV) only through one of the five. Two barriers calculated as 1.1 eV were measured as 0.16 and 0.30 eV, and one calculated as −0.54 eV as 0.15 eV. HSE06, which hadn't been chosen beforehand, did better on the same five, with 0.37 eV in a value and 0.16 eV in a change. The barrier for electrons did worse than predicting no change, with a mean error of 1.2 eV on six junctions, whose values were derived from valence offsets and gaps, or from tunnelling fits that their authors call underestimates (Kim et al., 2017 and 2019; Cho et al., 2021). Alloys and the gaps are unchecked.", "properties": {"barrier for holes": {"bar": "missed, with too few cases, an error in a change of 0.43 eV, against a bar of 0.35 and 0.73 for predicting no change, and an error in a value of 0.58 eV, against a bar of 0.17", "least_change_taken_as_resolved": "0.75 eV"}}, "failed": {"barrier for electrons": "an error in a change of 0.83 eV, against a bar of 0.13 and 0.27 for predicting no change"}}, "warnings": "An alloy is one small ordered cell, the interfaces are undoped, and the atoms don't vibrate. Whether a layer could be grown, or would relax its strain, separate or take another structure, is untested. Each bulk layer keeps a centre of inversion, so a ferroelectric is calculated unpolarised. The superlattice's free planes can polarise. In five junctions with a titanate, barring their moves in the plane changed the r²SCAN line-up by up to 0.05 eV. Relaxed in the DFT code's r²SCAN, eleven alloys' lattice constants lay from 0.1% below to 0.8% above the interpolated ones, so an alloy's strains can be out by that much. Two B cations in equal amounts are in rock-salt order, whose gap may be far from a random alloy's. The layers share an AO plane at one interface and a BO₂ plane at the other, and the barriers are the mean of the two. Those planes leave no charge even where the cations' valences differ, so any electron gas is left out.", "definitions": "The barrier for electrons is the second layer's conduction edge less the first's, and that for holes is the first's valence edge less the second's. Of the four methods, the last is the result, and the only one that the check against measurements speaks of. The substrate only sets the lattice in the plane. Strain is positive under tension, against a lattice that in an alloy is interpolated linearly between calculated ones.", "barriers_from_the_first_layer_into_the_second_eV": {"r²SCAN": {"electrons": 2.649, "holes": 0.242}, "HSE06": {"electrons": 2.805, "holes": 0.301}, "dielectric-dependent hybrid": {"electrons": 2.991, "holes": 0.698}, "that hybrid with spin–orbit coupling": {"electrons": 2.991, "holes": 0.657}}, "calculated_alignment": "straddling (type I)", "layers": [{"material": "K₀.₅Na₀.₅NbO₃", "is_an_ordered_model_of_an_alloy": true, "strains_along_the_cell_vectors_in_the_plane_percent": [2.78, 2.78], "principal_strains_in_the_plane_percent": [2.78, 2.78], "strain_along_the_growth_percent": 0.13, "mean_bonds_A": {"Nb–O": 2.007}, "mean_B_O_B_angles_degrees": {"in the plane": 179.0, "across the plane": 179.8}, "electronic_permittivity_r2scan": 5.7, "share_of_exact_exchange": 0.175, "orbitals_of_the_edges_r2scan": {"valence": {"O 2p": 0.999}, "conduction": {"Nb 4d": 0.999}}, "gap_eV": {"r²SCAN": 1.892, "HSE06": 2.764, "dielectric-dependent hybrid": 2.882, "that hybrid with spin–orbit coupling": 2.846}, "structure_before_relaxing_A": {"symbols": ["O", "O", "O", "O", "O", "O", "O", "O", "O", "O", "O", "O", "Nb", "Nb", "Nb", "Nb", "K", "Na", "K", "Na"], "cell": [[5.727, 0.0, 0.0], [0.0, 5.727, 0.0], [0.0, 0.0, 7.751336]], "positions": [[1.288575, 1.574925, -0.193783], [4.152075, 1.288575, 0.193783], [1.574925, 4.438425, -0.193783], [4.438425, 4.152075, 0.193783], [0.28635, 0.0, 1.937834], [2.57715, 2.8635, 1.937834], [1.288575, 1.574925, 4.069451], [4.152075, 1.288575, 3.681885], [1.574925, 4.438425, 4.069451], [4.438425, 4.152075, 3.681885], [-0.28635, 0.0, 5.813502], [3.14985, 2.8635, 5.813502], [0.0, 0.0, 0.0], [2.8635, 2.8635, 0.0], [0.0, 0.0, 3.875668], [2.8635, 2.8635, 3.875668], [2.8635, 0.0, 1.937834], [0.0, 2.8635, 1.937834], [2.8635, 0.0, 5.813502], [0.0, 2.8635, 5.813502]]}, "structure_after_relaxing_A": {"symbols": ["O", "O", "O", "O", "O", "O", "O", "O", "O", "O", "O", "O", "Nb", "Nb", "Nb", "Nb", "K", "Na", "K", "Na"], "cell": [[5.727, 0.0, 0.0], [0.0, 5.727, 0.0], [0.0, 0.0, 7.889928]], "positions": [[1.419198, 1.444261, 7.88692], [4.307659, 1.444198, 0.002035], [1.419341, 4.282802, 7.887893], [4.307802, 4.282739, 0.003008], [0.003367, 0.0005, 1.972482], [2.858769, 2.862892, 1.972482], [1.419198, 1.444261, 3.947972], [4.307659, 1.444198, 3.942929], [1.419341, 4.282802, 3.946999], [4.307802, 4.282739, 3.941956], [5.723633, -0.0005, 5.917446], [2.868231, 2.864108, 5.917446], [-0.0, 0.0, 0.0], [2.8635, 2.8635, 0.0], [-0.0, 0.0, 3.944964], [2.8635, 2.8635, 3.944964], [2.863484, 0.000198, 1.972482], [0.002025, 2.865375, 1.972482], [2.863516, -0.000198, 5.917446], [-0.002025, 2.861625, 5.917446]]}}, {"material": "Sr₀.₅Ca₀.₅HfO₃", "is_an_ordered_model_of_an_alloy": true, "strains_along_the_cell_vectors_in_the_plane_percent": [0.3, 0.3], "principal_strains_in_the_plane_percent": [0.3, 0.3], "strain_along_the_growth_percent": -0.0, "mean_bonds_A": {"Hf–O": 2.086}, "mean_B_O_B_angles_degrees": {"in the plane": 152.2, "across the plane": 151.5}, "electronic_permittivity_r2scan": 4.08, "share_of_exact_exchange": 0.245, "orbitals_of_the_edges_r2scan": {"valence": {"O 2p": 0.981, "Hf 5p": 0.007, "Hf 4f": 0.009}, "conduction": {"O 2p": 0.03, "Hf 5d": 0.969}}, "gap_eV": {"r²SCAN": 4.783, "HSE06": 5.87, "dielectric-dependent hybrid": 6.571, "that hybrid with spin–orbit coupling": 6.493}, "structure_before_relaxing_A": {"symbols": ["O", "O", "O", "O", "O", "O", "O", "O", "O", "O", "O", "O", "Hf", "Hf", "Hf", "Hf", "Sr", "Ca", "Sr", "Ca"], "cell": [[5.727, 0.0, 0.0], [0.0, 5.727, 0.0], [0.0, 0.0, 8.061608]], "positions": [[1.288575, 1.574925, -0.201519], [4.152075, 1.288575, 0.201519], [1.574925, 4.438425, -0.201519], [4.438425, 4.152075, 0.201519], [0.28638, 0.0, 2.015402], [2.57712, 2.8635, 2.015402], [1.288575, 1.574925, 4.232323], [4.152075, 1.288575, 3.829285], [1.574925, 4.438425, 4.232323], [4.438425, 4.152075, 3.829285], [-0.28638, 0.0, 6.046206], [3.14988, 2.8635, 6.046206], [0.0, 0.0, 0.0], [2.8635, 2.8635, 0.0], [0.0, 0.0, 4.030804], [2.8635, 2.8635, 4.030804], [2.8635, 0.0, 2.015402], [0.0, 2.8635, 2.015402], [2.8635, 0.0, 6.046206], [0.0, 2.8635, 6.046206]]}, "structure_after_relaxing_A": {"symbols": ["O", "O", "O", "O", "O", "O", "O", "O", "O", "O", "O", "O", "Hf", "Hf", "Hf", "Hf", "Sr", "Ca", "Sr", "Ca"], "cell": [[5.727, 0.0, 0.0], [0.0, 5.727, 0.0], [0.0, 0.0, 8.075903]], "positions": [[1.171603, 1.692873, 7.652452], [4.047203, 1.184568, 0.270587], [1.679797, 4.542432, 7.805315], [4.555397, 4.034127, 0.423451], [0.422032, 0.261853, 2.018976], [2.336646, 2.892671, 2.018976], [1.171603, 1.692873, 4.461402], [4.047203, 1.184568, 3.767364], [1.679797, 4.542432, 4.308539], [4.555397, 4.034127, 3.614501], [5.304968, -0.261853, 6.056927], [3.390354, 2.834329, 6.056927], [-0.0, -0.0, 0.0], [2.8635, 2.8635, 0.0], [-0.0, -0.0, 4.037951], [2.8635, 2.8635, 4.037951], [2.896344, -0.187973, 2.018976], [-0.027507, 2.658462, 2.018976], [2.830656, 0.187973, 6.056927], [0.027507, 3.068538, 6.056927]]}}], "superlattice": {"thicknesses_A": {"K₀.₅Na₀.₅NbO₃": 21.7, "Sr₀.₅Ca₀.₅HfO₃": 26.2}, "atoms_held": [1, 3, 6, 8, 11, 14, 17, 20, 23, 26, 29, 31, 34, 36, 39, 42, 45, 48, 51, 53, 56, 59, 63, 66, 70, 73, 76, 79, 82, 85, 89, 92, 95, 98, 102, 105, 108, 111, 115, 118], "structure_before_relaxing_A": {"symbols": ["O", "O", "O", "O", "O", "O", "O", "O", "O", "O", "O", "O", "O", "O", "O", "O", "O", "O", "O", "O", "O", "O", "O", "O", "O", "O", "O", "O", "O", "O", "O", "O", "O", "Nb", "Nb", "Nb", "Nb", "Nb", "Nb", "Nb", "Nb", "Nb", "Nb", "Nb", "K", "K", "K", "Na", "Na", "Na", "K", "K", "Na", "Na", "Na", "O", "O", "O", "O", "O", "O", "O", "O", "O", "O", "O", "O", "O", "O", "O", "O", "O", "O", "O", "O", "O", "O", "O", "O", "O", "O", "O", "O", "O", "O", "O", "O", "O", "O", "O", "O", "O", "O", "O", "Hf", "Hf", "Hf", "Hf", "Hf", "Hf", "Hf", "Hf", "Hf", "Hf", "Hf", "Hf", "Hf", "Sr", "Sr", "Sr", "Ca", "Ca", "Ca", "Sr", "Sr", "Sr", "Sr", "Ca", "Ca", "Ca"], "cell": [[5.727, 0.0, 0.0], [0.0, 5.727, 0.0], [0.0, 0.0, 47.943987]], "positions": [[1.419198, 1.444261, 47.940979], [1.419198, 1.444261, 7.88692], [1.419198, 1.444261, 15.776848], [4.307659, 1.444198, 7.891963], [4.307659, 1.444198, 15.781891], [1.419341, 4.282802, 47.941952], [1.419341, 4.282802, 7.887893], [1.419341, 4.282802, 15.777821], [4.307802, 4.282739, 7.892936], [4.307802, 4.282739, 15.782864], [0.003367, 0.0005, 1.972482], [0.003367, 0.0005, 9.86241], [0.003367, 0.0005, 17.752338], [2.858769, 2.862892, 1.972482], [2.858769, 2.862892, 9.86241], [2.858769, 2.862892, 17.752338], [1.419198, 1.444261, 3.947972], [1.419198, 1.444261, 11.8379], [1.419198, 1.444261, 19.727828], [4.307659, 1.444198, 3.942929], [4.307659, 1.444198, 11.832857], [4.307659, 1.444198, 19.722785], [1.419341, 4.282802, 3.946999], [1.419341, 4.282802, 11.836927], [1.419341, 4.282802, 19.726855], [4.307802, 4.282739, 3.941956], [4.307802, 4.282739, 11.831884], [4.307802, 4.282739, 19.721812], [5.723633, 5.7265, 5.917446], [5.723633, 5.7265, 13.807374], [2.868231, 2.864108, 5.917446], [2.868231, 2.864108, 13.807374], [2.868231, 2.864108, 21.697302], [0.0, 0.0, -0.0], [0.0, 0.0, 7.889928], [0.0, 0.0, 15.779856], [2.8635, 2.8635, 7.889928], [2.8635, 2.8635, 15.779856], [0.0, 0.0, 3.944964], [0.0, 0.0, 11.834892], [0.0, 0.0, 19.72482], [2.8635, 2.8635, 3.944964], [2.8635, 2.8635, 11.834892], [2.8635, 2.8635, 19.72482], [2.863484, 0.000198, 1.972482], [2.863484, 0.000198, 9.86241], [2.863484, 0.000198, 17.752338], [0.002025, 2.865375, 1.972482], [0.002025, 2.865375, 9.86241], [0.002025, 2.865375, 17.752338], [2.863516, 5.726802, 5.917446], [2.863516, 5.726802, 13.807374], [5.724975, 2.861625, 5.917446], [5.724975, 2.861625, 13.807374], [5.724975, 2.861625, 21.697302], [1.171603, 1.692873, 23.292827], [1.171603, 1.692873, 31.36873], [1.171603, 1.692873, 39.444633], [4.047203, 1.184568, 23.986865], [4.047203, 1.184568, 32.062768], [4.047203, 1.184568, 40.138671], [4.047203, 1.184568, 0.270587], [1.679797, 4.542432, 23.44569], [1.679797, 4.542432, 31.521593], [1.679797, 4.542432, 39.597496], [4.555397, 4.034127, 24.139729], [4.555397, 4.034127, 32.215632], [4.555397, 4.034127, 40.291535], [4.555397, 4.034127, 0.423451], [0.422032, 0.261853, 25.735254], [0.422032, 0.261853, 33.811157], [0.422032, 0.261853, 41.88706], [2.336646, 2.892671, 25.735254], [2.336646, 2.892671, 33.811157], [2.336646, 2.892671, 41.88706], [1.171603, 1.692873, 28.17768], [1.171603, 1.692873, 36.253583], [1.171603, 1.692873, 44.329486], [4.047203, 1.184568, 27.483642], [4.047203, 1.184568, 35.559545], [4.047203, 1.184568, 43.635448], [1.679797, 4.542432, 28.024817], [1.679797, 4.542432, 36.10072], [1.679797, 4.542432, 44.176623], [4.555397, 4.034127, 27.330779], [4.555397, 4.034127, 35.406682], [4.555397, 4.034127, 43.482585], [5.304968, 5.465147, 21.697302], [5.304968, 5.465147, 29.773205], [5.304968, 5.465147, 37.849108], [5.304968, 5.465147, 45.925011], [3.390354, 2.834329, 29.773205], [3.390354, 2.834329, 37.849108], [3.390354, 2.834329, 45.925011], [0.0, 0.0, 23.716278], [0.0, 0.0, 31.792181], [0.0, 0.0, 39.868084], [2.8635, 2.8635, 23.716278], [2.8635, 2.8635, 31.792181], [2.8635, 2.8635, 39.868084], [2.8635, 2.8635, 0.0], [0.0, 0.0, 27.754229], [0.0, 0.0, 35.830132], [0.0, 0.0, 43.906035], [2.8635, 2.8635, 27.754229], [2.8635, 2.8635, 35.830132], [2.8635, 2.8635, 43.906035], [2.896344, 5.539027, 25.735254], [2.896344, 5.539027, 33.811157], [2.896344, 5.539027, 41.88706], [5.699493, 2.658462, 25.735254], [5.699493, 2.658462, 33.811157], [5.699493, 2.658462, 41.88706], [2.830656, 0.187973, 21.697302], [2.830656, 0.187973, 29.773205], [2.830656, 0.187973, 37.849108], [2.830656, 0.187973, 45.925011], [0.027507, 3.068538, 29.773205], [0.027507, 3.068538, 37.849108], [0.027507, 3.068538, 45.925011]]}, "structure_after_relaxing_A": {"symbols": ["O", "O", "O", "O", "O", "O", "O", "O", "O", "O", "O", "O", "O", "O", "O", "O", "O", "O", "O", "O", "O", "O", "O", "O", "O", "O", "O", "O", "O", "O", "O", "O", "O", "Nb", "Nb", "Nb", "Nb", "Nb", "Nb", "Nb", "Nb", "Nb", "Nb", "Nb", "K", "K", "K", "Na", "Na", "Na", "K", "K", "Na", "Na", "Na", "O", "O", "O", "O", "O", "O", "O", "O", "O", "O", "O", "O", "O", "O", "O", "O", "O", "O", "O", "O", "O", "O", "O", "O", "O", "O", "O", "O", "O", "O", "O", "O", "O", "O", "O", "O", "O", "O", "O", "Hf", "Hf", "Hf", "Hf", "Hf", "Hf", "Hf", "Hf", "Hf", "Hf", "Hf", "Hf", "Hf", "Sr", "Sr", "Sr", "Ca", "Ca", "Ca", "Sr", "Sr", "Sr", "Sr", "Ca", "Ca", "Ca"], "cell": [[5.727, 0.0, 0.0], [0.0, 5.727, 0.0], [0.0, 0.0, 47.943987]], "positions": [[1.28642, 1.479075, 47.588782], [1.419198, 1.444261, 7.88692], [1.380997, 1.442152, 15.719894], [4.307659, 1.444198, 7.891963], [4.27537, 1.45066, 15.808091], [1.53903, 4.399434, 47.650466], [1.419341, 4.282802, 7.887893], [1.390333, 4.305653, 15.74883], [4.307802, 4.282739, 7.892936], [4.281894, 4.261069, 15.837179], [0.157444, -0.005563, 1.962228], [0.003367, 0.0005, 9.86241], [0.09619, -0.016749, 17.76031], [2.652619, 2.791278, 2.027898], [2.858769, 2.862892, 9.86241], [2.664702, 2.809073, 17.734328], [1.395143, 1.436119, 4.052598], [1.419198, 1.444261, 11.8379], [1.349056, 1.465007, 19.926892], [4.318466, 1.423327, 3.902729], [4.307659, 1.444198, 11.832857], [4.212682, 1.301987, 19.650894], [1.429199, 4.282597, 4.010877], [1.419341, 4.282802, 11.836927], [1.595512, 4.378559, 19.856512], [4.293524, 4.258715, 3.860918], [4.307802, 4.282739, 11.831884], [4.415875, 4.155764, 19.485295], [5.6823, 5.656266, 5.915976], [5.723633, 5.7265, 13.807374], [2.911051, 2.853631, 5.929673], [2.868231, 2.864108, 13.807374], [3.190964, 2.869955, 21.622973], [-0.026526, 0.013522, 0.000648], [0.0, 0.0, 7.889928], [0.172152, 0.022205, 15.77516], [2.8635, 2.8635, 7.889928], [3.028587, 2.866724, 15.790841], [0.011362, 0.206413, 3.962207], [0.0, 0.0, 11.834892], [-0.008202, 0.172127, 19.732128], [2.849998, 3.050803, 3.937468], [2.8635, 2.8635, 11.834892], [2.943325, 3.046161, 19.714409], [2.866863, 0.047535, 2.002494], [2.863484, 0.000198, 9.86241], [2.905004, 0.040771, 17.712769], [0.041896, 3.134167, 2.138594], [0.002025, 2.865375, 9.86241], [0.195727, 3.08995, 17.672987], [2.869831, 5.779489, 5.943141], [2.863516, 5.726802, 13.807374], [5.711547, 3.055814, 5.991342], [5.724975, 2.861625, 13.807374], [5.759762, 3.050037, 21.725481], [1.211, 1.667049, 23.340808], [1.171603, 1.692873, 31.36873], [1.171338, 1.692046, 39.440407], [4.064351, 1.202227, 23.894184], [4.047203, 1.184568, 32.062768], [4.04432, 1.182426, 40.132818], [4.20943, 1.210912, 0.004375], [1.732943, 4.594749, 23.503688], [1.679797, 4.542432, 31.521593], [1.678294, 4.542922, 39.608453], [4.538432, 4.066677, 24.117248], [4.555397, 4.034127, 32.215632], [4.554178, 4.035594, 40.29904], [4.539989, 4.103992, 0.185095], [0.393095, 0.269031, 25.723291], [0.422032, 0.261853, 33.811157], [0.409488, 0.277613, 41.893922], [2.3526, 2.873796, 25.726382], [2.336646, 2.892671, 33.811157], [2.33796, 2.867526, 41.886361], [1.177585, 1.691975, 28.175108], [1.171603, 1.692873, 36.253583], [1.144821, 1.708205, 44.357616], [4.043225, 1.181954, 27.491879], [4.047203, 1.184568, 35.559545], [4.02988, 1.165913, 43.67865], [1.683296, 4.54598, 28.005689], [1.679797, 4.542432, 36.10072], [1.700108, 4.565678, 44.12327], [4.563106, 4.031316, 27.320461], [4.555397, 4.034127, 35.406682], [4.550357, 4.035007, 43.501733], [5.432477, 5.518669, 21.616141], [5.309155, 5.464013, 29.769465], [5.304968, 5.465147, 37.849108], [5.389984, 5.468726, 45.955329], [3.389302, 2.841552, 29.771024], [3.390354, 2.834329, 37.849108], [3.334174, 2.873336, 45.918511], [0.030586, -0.002547, 23.713144], [0.0, 0.0, 31.792181], [-0.00172, 0.004258, 39.867736], [2.84159, 2.8712, 23.721942], [2.8635, 2.8635, 31.792181], [2.863773, 2.861784, 39.867954], [2.891728, 2.896658, -0.005252], [0.000283, 0.006673, 27.750286], [0.0, 0.0, 35.830132], [0.007304, -0.004635, 43.904712], [2.871554, 2.870323, 27.751445], [2.8635, 2.8635, 35.830132], [2.844743, 2.851097, 43.907688], [2.907348, 5.566395, 25.705798], [2.896344, 5.539027, 33.811157], [2.89727, 5.536838, 41.894263], [5.704966, 2.675978, 25.686033], [5.699493, 2.658462, 33.811157], [5.698514, 2.671454, 41.901159], [2.852899, 0.191999, 21.714621], [2.829694, 0.188888, 29.765452], [2.830656, 0.187973, 37.849108], [2.842344, 0.120644, 45.934164], [0.030468, 3.068452, 29.763435], [0.027507, 3.068538, 37.849108], [-0.007629, 3.034263, 46.044027]]}}, "run_times": ["r²SCAN relaxation of a strained layer in the DFT code, 4 runs (20 atoms): 37 to 68 s each on 16 vCPUs (AMD EPYC, Intel Xeon).", "r²SCAN bands and permittivity of a strained layer in the DFT code, 2 runs (20 atoms): 107 to 127 s each on 16 vCPUs (AMD EPYC, Intel Xeon).", "r²SCAN, HSE06, dielectric-dependent hybrid and spin–orbit levels of a strained layer in the DFT code, 2 runs (20 atoms): 139 to 567 s each on 16 vCPUs (AMD EPYC, Intel Xeon).", "r²SCAN relaxation of the superlattice (120 atoms): 298 s on 16 vCPUs (AMD EPYC)."]}